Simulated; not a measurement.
{"layers_of": "NH3", "formula": "H3N", "series": "Only the coverage changes.", "face": "tetragonal MoSi₂(112)", "about": "Part of a network of reactions for the thermal atomic layer deposition of MoSi2 on itself. The slab was cut from the crystal at rev-vdW-DF2's lattice (a = 3.215, c = 7.867 Å), and is 8.3 Å thick, with its lowest 57% of atoms held and Si outermost. In rev-vdW-DF2 it had the lowest surface energy of 19 endings of 9 low-index faces that aren't polar, each in its smallest cell, at chemical potentials midway between those of the film's equilibria with its two neighbouring solids. In rev-vdW-DF2's tests of this slab with Cl, CO and an adatom, a finer k-mesh than the energies' moved an energy of adsorption by up to 0.02 eV (1.8%), a wider cell (where the site was the same) by 0.03 eV (2.3%), and more held layers by 0.09 eV (7.4%), where the percentages are of those energies' mean size. Its outer atoms shift off their symmetric places, in patterns that lie within 0.02 eV a cell of one another. The film is taken to be this form of the crystal, though it may grow in another, or be amorphous.", "method": "Plane-wave PAW DFT in our DFT code. rev-vdW-DF2 made the structures and vibrations, from starts that learned potentials proposed, and r²SCAN+rVV10, optB88-vdW and RPBE are single points on those structures. optB88-vdW is close kin to rev-vdW-DF2, so their agreement shows little. RPBE has no dispersion, so it binds large fragments too weakly, to the slab and to each other. A star marks what is adsorbed. Energies are electronic, with no zero-point energy unless they say so. PET-MAD ran with D3 dispersion. The slab is Mo24Si60, with its lowest 48 atoms held, in a cell of 1.24 nm² by 25 Å, with a dipole correction. Its k-mesh is 2×2 shifted for structures and 3×3 for energies, which are extrapolated from a Gaussian smearing of 0.2 eV. Each energy had a search for lower electronic states. rev-vdW-DF2's also tested for a magnet, and the other methods have spin only where it found one. Each layer is the lowest that was found with every copy whole and touching the slab, and with no atom of the slab over about 1.8 Å from its site. It has to repeat with the cell, so an order that doesn't fit is missed. Copies may not come within bonding distance, of about 1.25 single bonds, except by metal, Si or B atoms, or as bare P. Nothing here tests a layer against breaking up, or against a compound of the film.", "known_errors": ["Against 9 binding energies of H, O and small molecules on Ru, Rh and Ir, derived from measurements, the mean absolute error was 0.33 eV (29% of the mean size) in rev-vdW-DF2, 0.49 (43%) in r²SCAN+rVV10, 0.33 (29%) in optB88-vdW and 0.29 (25%) in RPBE. In rev-vdW-DF2, all of them were too strong. RPBE's error is mostly that of NH₃ and two alkanes, which it binds too weakly or not at all. In rev-vdW-DF2, 7 differences between them of over 0.2 eV (0.61 on average) were 25% off, and 100% had the right sign. So rev-vdW-DF2 missed our pass mark (0.2 eV and 25%, with differences under 50% off and 85% right in sign). Trends between faces are barely tested. No measured case had a halogen, a precursor or a large ligand, or was on Mo or a compound.", "Against the 7 densest layers seen in vacuum on Ru and Rh, the mean absolute error was 0.10 of a layer (17% of the mean size) in rev-vdW-DF2, 0.14 (23%) in r²SCAN+rVV10, 0.10 (17%) in optB88-vdW and 0.08 (14%) in RPBE. Ours end where one more molecule binds by under 30 kT, partly at assumed temperatures, and Cl's and Br's were 56% and 31% too dense in rev-vdW-DF2, though slow sticking may limit the measured ones. Against 2 measured falls of binding with coverage on Ru, the mean absolute error was 0.18 eV (41% of the mean size) in rev-vdW-DF2, 0.15 (34%) in r²SCAN+rVV10, 0.18 (40%) in optB88-vdW and 0.07 (16%) in RPBE. So rev-vdW-DF2 met our pass mark (20% in the layers, and 0.2 eV and 50% in the falls). No measured case was of a large ligand, or on Mo or a compound.", "For 42 random fragments and faces, a search twice as long from another seed differed by 0.010 eV a copy on average over 216 counts (4% of their mean change with coverage), and 0.24 at worst, where no atom of the slab had moved by over 0.8 Å. Where one had, it was 0.037 eV a copy on average over 69 counts (11% of their mean change with coverage), and 0.23 at worst.", "In 54 random cases with no spin in the narrower cells, VASP's r²SCAN+rVV10 gave the changes in a copy's mean energy with coverage within 0.011 eV of this program's on average (2.4% of their mean size), and 0.05 eV at worst."], "search": "At each count the learned potential PET-MAD began 64 to 96 relaxations, of ordered and random arrangements and of changes to the lowest. Another learned potential also ranked the lowest, with short anneals. DFT relaxed up to 4 of each count, and a lower one may exist.", "reaction": "NH3(g) → NH3*", "how_to_read": "A further copy's energy is the mean for those added since the row before. Structures have z from the clean slab's highest atom, and leave out H. Distances between copies leave out H. Only the last listed copy vibrates, with everything else still, and it needn't be a typical one.", "clean_face_in_rev-vdW-DF2": {"sides_Å": [[12.86, 0.0], [-3.22, 9.64]], "repeats_of_its_smallest_cell": 6, "work_function_eV": 4.58, "highest_atoms_Å": "Si 4.80 4.79 -1.60; Si 8.02 1.57 -1.60; Si 11.23 4.79 -1.60; Si 1.59 1.57 -1.60; Si 1.59 8.00 -1.60; Si 8.01 8.00 -1.60; Mo 7.24 4.02 -1.16; Mo 10.45 0.81 -1.16; Mo 0.81 4.02 -1.16; Mo 4.02 0.81 -1.16; Mo 4.02 7.24 -1.16; Mo -2.41 7.24 -1.16; Si 6.43 6.37 -0.47; Si 9.65 3.15 -0.47; Si 0.00 6.37 -0.47; Si 3.22 3.15 -0.47; Si 3.21 9.58 -0.47; Si 9.64 9.58 -0.47; Si 5.81 2.31 0.00; Si 5.81 8.74 0.00; Si -0.62 2.31 0.00; Si -0.62 8.74 0.00; Si 2.60 5.52 0.00; Si 9.03 5.52 0.00"}, "layers": [{"copies": 1, "per_nm²": 0.8, "each_further_copy_eV": {"rev-vdW-DF2": -0.94, "r²SCAN+rVV10": -1.09, "optB88-vdW": -0.91, "RPBE": -0.59, "range": "0.50 eV, 57% of their mean size (0.18 eV without RPBE)", "signs": "agree"}, "in_rev-vdW-DF2": {"copies_by_their_bonds": {"N to 1 Si": 1}, "bonds_to_the_slab_Å": {"N–Si": "2.02"}, "mean_bader_charge_e": 0.03, "work_function_eV": 3.56, "largest_move_of_a_slab_atom_Å": 0.05, "the_last_copy's_wavenumbers_cm-1": "88 97 124 310 663 665 1209 1571 1577 3286 3405 3419", "structure_Å": "N 5.62 2.27 1.99"}}, {"copies": 4, "per_nm²": 3.2, "each_further_copy_eV": {"rev-vdW-DF2": -0.54, "r²SCAN+rVV10": -0.6, "optB88-vdW": -0.5, "RPBE": -0.15, "range": "0.45 eV, 101% of their mean size (0.10 eV without RPBE)", "signs": "agree"}, "mean_of_all_copies_eV": {"rev-vdW-DF2": -0.64, "r²SCAN+rVV10": -0.72, "optB88-vdW": -0.61, "RPBE": -0.26}, "in_rev-vdW-DF2": {"copies_by_their_bonds": {"N to 1 Si": 4}, "bonds_to_the_slab_Å": {"N–Si": "2.04 to 2.06"}, "to_the_nearest_other_copy_Å": "4.83 to 4.84", "mean_bader_charge_e": -0.08, "work_function_eV": 2.03, "largest_move_of_a_slab_atom_Å": 0.07, "the_last_copy's_wavenumbers_cm-1": "83 97 129 269 610 630 1132 1550 1562 3236 3368 3405", "structure_Å": "N -0.83 2.46 1.99; N 5.60 2.46 1.98; N -0.87 8.46 2.02; N 5.55 8.46 2.02"}}, {"copies": 6, "per_nm²": 4.8, "each_further_copy_eV": {"rev-vdW-DF2": -0.27, "r²SCAN+rVV10": -0.23, "optB88-vdW": -0.24, "RPBE": 0.18, "range": "0.45 eV, 196% of their mean size (0.04 eV without RPBE)", "signs": "differ, but only by RPBE's"}, "mean_of_all_copies_eV": {"rev-vdW-DF2": -0.51, "r²SCAN+rVV10": -0.56, "optB88-vdW": -0.48, "RPBE": -0.11}, "in_rev-vdW-DF2": {"copies_by_their_bonds": {"N to 1 Si": 6}, "bonds_to_the_slab_Å": {"N–Si": "2.06"}, "to_the_nearest_other_copy_Å": "4.54", "mean_bader_charge_e": -0.17, "work_function_eV": 2.21, "largest_move_of_a_slab_atom_Å": 0.04, "the_last_copy's_wavenumbers_cm-1": "76 93 132 264 596 608 1129 1535 1544 3191 3320 3341", "structure_Å": "N -0.88 8.63 2.03; N 5.55 8.64 2.03; N 2.34 5.42 2.03; N 8.76 5.42 2.03; N -0.87 2.21 2.03; N 5.55 2.21 2.03"}}], "denser_layers": "With 7 copies PET-MAD's relaxations left no such layer: a copy rose out of contact with the slab (32 starts). DFT didn't try that count. So the last row is where the search ended, and a real layer may saturate before or after it.", "whether_the_methods_agree_on_further_copies": {"margin_eV": 0.05, "on_each_member's_sign": {"agree": 2, "disagree": 1}, "on_each_pair's_order": {"agree": 3, "disagree": 0}}, "at_equilibrium": {"about": "Which of these counts, or none, has the lowest free energy under 10 Pa of NH3 as an ideal gas. Every copy is given the last one's harmonic vibrations, or the nearest row's where that copy isn't bound as most are, with modes under 50 cm⁻¹ raised to that. The entropy of their arrangement is left out, so it's rough, and it says nothing of how fast the layer forms, or of whether it reacts instead.", "°C": [200, 300, 400], "copies": {"rev-vdW-DF2": [0, 0, 0], "r²SCAN+rVV10": [0, 0, 0], "optB88-vdW": [0, 0, 0], "RPBE": [0, 0, 0]}, "the_next_lowest_in_rev-vdW-DF2": ["1, at +0.21 eV a cell", "1, at +0.43 eV a cell", "1, at +0.65 eV a cell"]}, "run_times": ["a search for a fragment's layers with the learned potential PET-MAD (116 atoms): 1,185 s on 16 vCPUs (AMD EPYC).", "anneals by molecular dynamics, and relaxations with a learned potential, and not DFT, 3 runs (88 to 108 atoms): 37 to 135 s each on one shared H100.", "relaxations with a learned potential, and not DFT, 3 runs (88 to 108 atoms): 1 to 3 s each on one shared H100.", "rev-vdW-DF2 relaxation of a slab in our DFT code, 12 runs (84 to 108 atoms): 23 to 237 s each on 16 vCPUs (AMD EPYC).", "rev-vdW-DF2 single point on a slab in our DFT code, with a search for lower electronic states, 5 runs (84 to 108 atoms): 16 to 378 s each on 16 vCPUs (AMD EPYC).", "r²SCAN+rVV10 single point on a slab in our DFT code, with a search for lower electronic states, 4 runs (84 to 108 atoms): 92 to 264 s each on 16 vCPUs (AMD EPYC).", "optB88-vdW single point on a slab in our DFT code, with a search for lower electronic states, 4 runs (84 to 108 atoms): 29 to 66 s each on 16 vCPUs (AMD EPYC).", "RPBE single point on a slab in our DFT code, with a search for lower electronic states, 4 runs (84 to 108 atoms): 41 to 50 s each on 16 vCPUs (AMD EPYC).", "rev-vdW-DF2 force constants of an adsorbate by finite differences in our DFT code, 3 runs (88 to 108 atoms): 368 to 470 s each on 16 vCPUs (AMD EPYC)."]}